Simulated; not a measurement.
{"formula": "Ac3MnRe2N8", "space_group": "P-3m1", "property": "orbital make-up of the electronic states", "method": {"name": "r²SCAN, with Löwdin's projections of the states", "program": "our DFT code", "known_error": "In our tests on 61 crystals, our DFT code and VASP agreed within 0.05 eV on a centre and 1 point on a share nine times in ten, but another choice of orbitals often changes a share by 10 to 60% of itself, and typically moves a centre by 0.1 eV, or by 0.3 for an early metal's d and 0.7 for a metal's p."}, "notes": ["Our DFT code projects the states on free atoms' orbitals, made orthogonal by Löwdin's method, and our own script averages over energy, so counts and shares are approximate.", "A shell's centre is the mean energy of the middle 80% of its filled states, over all its element's atoms, and its marks are the means around their 10% and 90% points. Its count includes its share of the bonds, so a formally empty shell has one too.", "What a shell has below the lowest energy that is counted, as in the 2s bands of N, O and F, is left out, so its count can be short.", "Energies are from the Fermi level, and states are counted down to −12 eV. A shell may have gaps between its marks, so its centre is a mean and needn't be a level. Weight in a distant band can pull a mark far out, and the centre too.", "Densities of states are of both spins, and are converged to about 5%, except beside narrow peaks and in dips. Those at the Fermi level are averaged over about 0.1 eV, so beside a steep edge they take in its tail.", "The rest of the states lies in shells that aren't named, such as most elements' outer s, or in no orbital, as between the atoms. Most metals' empty p shells aren't projected on, so their neighbours' counts and shares take in part of that weight.", "The d shell of Ac is wide enough to take in part of the neighbours' states, so its weight in the filled states and at the Fermi level can be too high.", "The f shell of Ac is empty in the free atom, so its count is mixed in from other states, and its weight in the filled states and at the Fermi level depends much on the projection.", "These states are calculated without spin–orbit coupling, which would split Re 5d.", "The remaining notes are on the crystal's structure and ground state.", "r²SCAN can give a metal moments that are too large, or that the real one lacks, and can choose the wrong order."], "caution": "The crystal's structure or ground state is in some doubt; see the notes after the results.", "structure": {"cell": {"a": 5.754, "c": 7.524}, "sites": [["Mn", "1a", 0, 0, 0], ["Ac", "1b", 0, 0, 0.5], ["Ac", "2d", "1/3", "2/3", 0.15], ["Re", "2d", "1/3", "2/3", 0.7088], ["N", "2d", "1/3", "2/3", 0.4697], ["N", "6i", 0.1658, 0.8342, 0.8079]], "relaxed_in": "r²SCAN", "starting_structure": "a calculated one from the Alexandria database"}, "values": {"filled_shells": {"Mn 3d": {"electrons_per_atom": 5.3, "centre_eV": -3.18, "lower_mark_eV": -6.1, "upper_mark_eV": -1.2}, "Ac 6d": {"electrons_per_atom": 1.3, "centre_eV": -4.96, "lower_mark_eV": -7.1, "upper_mark_eV": -2.7}, "Ac 5f": {"electrons_per_atom": 0.4, "centre_eV": -4.26, "lower_mark_eV": -6.9, "upper_mark_eV": -2.3}, "Re 5d": {"electrons_per_atom": 4.3, "centre_eV": -6.53, "lower_mark_eV": -7.4, "upper_mark_eV": -3.7}, "N 2p": {"electrons_per_atom": 3.9, "centre_eV": -4.83, "lower_mark_eV": -7.1, "upper_mark_eV": -2.9}}, "states_at_the_fermi_level_per_eV_per_atom": 0.17, "mean_states_per_eV_per_atom_in_ranges_from_the_fermi_level": {"−1.5 to 0 eV": 0.14, "−0.3 to 0 eV": 0.17, "0 to 0.3 eV": 0.19, "0 to 1.5 eV": 0.42}, "shares_at_the_fermi_level_percent": {"Re 5d": 35, "N 2p": 21, "Mn 3d": 18, "Ac 6d": 14, "Ac 5f": 5, "the rest": 6}, "states_at_the_fermi_level_per_eV_per_atom_of_its_element": {"Mn 3d": 0.44, "Ac 6d": 0.11, "Ac 5f": 0.041, "Re 5d": 0.41, "N 2p": 0.063}}, "ground_state": {"method": "r²SCAN", "program": "our DFT code", "energy_above_hull_meV_per_atom": 1, "magnetic_order": "ferromagnetic"}, "notes_on_the_results": {"notes": ["Within 1.5 eV of the Fermi level the density of states, per eV and atom and averaged over about 0.1 eV, is highest (0.67) at −1.30 eV. It stays above half of that from −1.43 to −1.23 eV. Unaveraged, it is under 0.002, as in a gap or a very light band, from about −1.17 to −0.47 eV.", "The remaining notes are on the crystal's structure and ground state.", "The Mn ions lie on a symmetry axis and, by a rough count from the net moment, may have their d level partly filled. Uniform strains that split it led to no clearly lower state, but no run started from a Jahn–Teller distortion that alternates from ion to ion. So r²SCAN could have missed a gap that needs such a distortion, or an order of the orbitals or charges.", "The ground state's Fermi level lies about 0.5 eV above a gap of about 0.7 eV, with 1 electron between them for every 14 atoms."]}, "run_times": {"this_property": ["Our DFT code, r²SCAN single point with density of states (14 atoms, 245 k-points, 1,521-point k-mesh for the density of states, spin-polarised): 73 s on 16 vCPUs (Intel Xeon)."]}}